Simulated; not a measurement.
{"formula": "FeAsSe", "space_group": "P2_1", "property": "band gap under pressure", "method": {"name": "r²SCAN, from cells of slightly less and more volume with the shape and atoms relaxed, at 0 K", "program": "dft", "known_error": "In our tests of r²SCAN on nine mostly stiff crystals without moments, the gap's dE/d ln V was on average 1.0 eV from the measured one and its dE/dP 7 meV per GPa, though a soft crystal's error per GPa can be many times that."}, "caution": "Some of these results are doubtful; see the notes after them.", "structure": {"cell": {"a": 5.914, "b": 5.842, "c": 5.967, "beta": 113.57}, "sites": [["Fe", "2a", 0.2234, 0, 0.4619], ["Fe", "2a", 0.2267, 0.4971, 0.9604], ["As", "2a", 0.1516, 0.1418, 0.0797], ["As", "2a", 0.3518, 0.6364, 0.3767], ["Se", "2a", 0.157, 0.3691, 0.5752], ["Se", "2a", 0.3497, 0.874, 0.8803]], "relaxed_in": "r²SCAN", "starting_structure": "a calculated one from the Open Quantum Materials Database"}, "values": {"gap_slope_with_pressure_meV_per_GPa": 8.8, "gap_slope_with_log_volume_eV": -1.18, "least_direct_gap_slope_with_log_volume_eV": -0.93, "hydrostatic_bulk_modulus_GPa": 133}, "ground_state": {"method": "r²SCAN", "program": "dft", "energy_above_hull_meV_per_atom": 62, "band_gap_eV": 0.79, "magnetic_order": "none"}, "notes_on_the_results": {"notes": ["With 2% less and more volume (steps of 0.02 in ln V), and the shape and atoms relaxed, the pressure changes by +2.79 and −2.54 GPa, which is a bulk modulus of 133 GPa. Each 1% of volume changes a by 0.33%, b by 0.31% and c by 0.31%, and the angles too.", "The r²SCAN gap changes by +24 meV when squeezed and by −23 meV when stretched, so dE/d ln V is −1.18 eV and dE/dP is 8.8 meV per GPa.", "The least direct gap changes by +19 meV when squeezed and by −18 meV when stretched, so its dE/d ln V is −0.93 eV and its dE/dP is 6.9 meV per GPa.", "A slope of under 1 eV in the volume is within the method's error, so even its sign is unsure.", "The remaining notes are on the crystal's structure and ground state.", "At its size, the gap in r²SCAN is typically 20 to 40% too narrow, by our tests, and can be under half the real one."]}, "run_times": {"this_property": ["r²SCAN relaxation in a fixed cell, 7 runs (12 atoms, 192 k-points): from 17 s (1 step) to 43 s (5 steps) on 16 vCPUs (AMD EPYC), summing to 3.9 min.", "r²SCAN single point with band energies, 2 runs (12 atoms, 128 k-points): 14 s (bands at 69 k-points) and 18 s (bands at 96 k-points) on 16 vCPUs (AMD EPYC).", "r²SCAN single point with band energies (12 atoms, 120 k-points, bands at 54 k-points): 29 s on 4 vCPUs (AMD EPYC).", "Together these used 73 vCPU-minutes."]}}